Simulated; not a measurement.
{"formula": "NdTb3S6", "space_group": "P2_1/m", "property": "effective masses", "method": {"name": "r²SCAN without spin–orbit coupling or phonons, as the bare bands' conductivity masses, averaged over each edge's carriers at 300 K", "program": "Our DFT code and BoltzTraP2 26.3.1", "known_error": "We have no test with 4f electrons in the core, and in our tests against HSE06 with spin–orbit coupling, r²SCAN's mean masses were 8% off for the electrons of 12 semiconductors and 13% off for the holes of nine, which were mostly too light."}, "notes": ["A carrier's mass is the harmonic mean over directions.", "The distance to the next band is the least at one k-point, among the states within 0.1 eV of the edge.", "Real 4f levels, which are left out, can lie within the gap, and then take the place of a band edge.", "The remaining notes are on the crystal's structure and ground state.", "Nd and Tb are calculated as trivalent, with their 4f electrons held in the core, so those moments and levels are left out. Their PAW files are pslibrary's, regenerated with an added f projector that was set by agreement with VASP.", "The gap in r²SCAN is typically 20 to 30% too narrow, by our tests."], "structure": {"cell": {"a": 11.104, "b": 4, "c": 11.389, "beta": 108.65}, "sites": [["Nd", "2e", 0.048, 0.25, 0.1934], ["Tb", "2e", 0.1615, 0.25, 0.5859], ["Tb", "2e", 0.4388, 0.25, 0.332], ["Tb", "2e", 0.6808, 0.25, 0.0028], ["S", "2e", 0.1162, 0.25, 0.9628], ["S", "2e", 0.3961, 0.25, 0.56], ["S", "2e", 0.4777, 0.25, 0.1116], ["S", "2e", 0.7379, 0.25, 0.7735], ["S", "2e", 0.8052, 0.25, 0.2513], ["S", "2e", 0.9179, 0.25, 0.5953]], "relaxed_in": "r²SCAN", "starting_structure": "a calculated one from the Alexandria database"}, "values": {"electron_mass_mₑ": 0.74, "electron_masses_by_direction_mₑ": {"along b": 0.42, "at 4° from the normal to the ab plane": 0.93, "at 4° from a": 1.7}, "electron_density_of_states_mass_mₑ": 0.86, "effective_density_of_conduction_states_at_300_K_per_cm3": 2e+19, "conduction_bottom_at": "Γ", "distance_to_the_next_conduction_band_eV": 0.59, "hole_mass_mₑ": 0.75, "hole_masses_by_direction_mₑ": {"at 2° from [10−1]": 0.35, "along b": 1.4, "at 4° from [101]": 2.0}, "hole_density_of_states_mass_mₑ": 0.99, "effective_density_of_valence_states_at_300_K_per_cm3": 2.5e+19, "valence_top_at": "Γ", "distance_to_the_next_valence_band_eV": 0.34}, "ground_state": {"method": "r²SCAN", "program": "our DFT code", "energy_above_hull_meV_per_atom": 0, "magnetic_order_without_4f_moments": "none"}, "run_times": {"this_property": ["Our DFT code, r²SCAN single point with band energies, 6 runs (20 atoms, 20 k-points): from 11 s (bands at 39 k-points) to 82 s (bands at 255 k-points) on 16 vCPUs (Intel Xeon), summing to 3.7 min.", "BoltzTraP2, band interpolation and Boltzmann transport (20 atoms, 4 bands, 566 irreducible k-points): 12 s on 4 vCPUs (AMD EPYC).", "Together these used 59 vCPU-minutes."]}}